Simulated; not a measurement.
{"formula": "Ti3Al2", "space_group": "R-3m", "property": "relaxed structure and formation energy", "method": {"name": "r²SCAN", "program": "dft", "known_error": "On alloys and other crystals with few anions or none in our tests, it missed measured formation enthalpies by 0.05 eV per atom and volumes by 1.5% on average. Its competing phases and elements may have used any of our builds. Put on one zero, their energies agreed within 0.13 meV per atom in nine of ten, but about one magnetic run in fifty ended in another state."}, "notes": ["A learned potential took the relaxation's first steps, and DFT finished it. No distortion of lower symmetry was looked for, except any that an order of spins or orbitals brings, so the crystal may be unstable against one.", "The hull is built from a list of measured and predicted phases of these elements, in the same method. Most of those were relaxed by a learned potential and then loosely by DFT, which in a few left the potential's cell as it was.", "In our tests the cohesive energies of 22 transition metals missed by 0.4 eV per atom on average, and a compound carries its elements' errors in proportion.", "The states at the Fermi level are averaged over about 0.1 eV.", "A label such as Ti1 counts that element's sites, in the structure's order.", "The formation energy is relative to ω-Ti (lower in r²SCAN than its usual form) and fcc Al.", "r²SCAN can give a metal moments that are too large, or that the real one lacks, and can choose the wrong order."], "caution": "Some of these results are doubtful; see the notes after them.", "structure": {"cell": {"a": 4.481, "c": 14.232}, "sites": [["Ti", "3a", 0, 0, 0], ["Ti", "6c", 0, 0, 0.2007], ["Al", "6c", 0, 0, 0.4058]], "relaxed_in": "r²SCAN", "before_relaxation": {"source": "a calculated one from the Alexandria database", "space_group": "R-3m", "cell": {"a": 4.497, "c": 14.151}, "sites": [["Ti", "3a", 0, 0, 0], ["Ti", "6c", 0, 0, 0.2023], ["Al", "6c", 0, 0, 0.406]]}}, "values": {"formation_energy_eV_per_atom": -0.353, "energy_above_hull_meV_per_atom": 32, "cohesive_energy_eV_per_atom": 4.6, "band_gap_eV": 0.0, "states_at_fermi_level_per_eV_per_atom": 0.51, "unenhanced_sommerfeld_coefficient_mJ_per_K2_per_mol_of_atoms": 1.21, "density_g_per_cm3": 3.98, "volume_Å3_per_atom": 16.5, "magnetic_order": "ferromagnetic", "kind_of_order_is_decided_in_this_method": true, "net_moment_μB_per_formula_unit": 1.49, "dimensions_of_bonding": 3, "is_polar": false, "nearest_neighbours_Å": {"Al–Al": 2.68, "Ti–Al": 2.73}, "neighbours": {"Ti1": "6 Al at 2.78 Å and 8 Ti (2 at 2.86 and 6 at 3.20 Å)", "Ti2": "7 Al (3 at 2.73, 1 at 2.92 and 3 at 3.17 Å) and 7 Ti (3 at 2.76, 1 at 2.86 and 3 at 3.20 Å)", "Al": "1 Al at 2.68 Å and 10 Ti at 2.73 to 3.17 Å"}, "lowest_mixture_of_other_formulas": [{"formula": "TiAl", "space_group": "P4/mmm", "share_of_atoms": 0.6, "formation_energy_eV_per_atom": -0.444, "structure_is_from": "the Materials Project"}, {"formula": "Ti3Al", "space_group": "P6_3/mmc", "share_of_atoms": 0.4, "formation_energy_eV_per_atom": -0.296, "structure_is_from": "the Materials Project"}], "energy_above_that_mixture_meV_per_atom": 32}, "notes_on_the_results": {"notes": ["Learned potentials relaxed some other structures of this formula and put them higher, and DFT didn't calculate them, so one may still be lower. The nearest is in space group P4/mbm, and is estimated to lie about 40 meV per atom higher.", "The relaxed crystal is itself among the listed phases, one from Alexandria."]}, "run_times": {"relaxation_and_ground_state": ["The learned potential PET-MAD, first guess at the structure, which DFT may not use (5 atoms): 11 s on 4 vCPUs (AMD EPYC).", "r²SCAN single point (5 atoms, 100 k-points, spin-polarised): 6 s on 4 vCPUs (Intel Xeon 6975P-C).", "r²SCAN relaxation (5 atoms, 675 k-points, spin-polarised, 6 steps): 40 s on 4 vCPUs (AMD EPYC 7R43).", "r²SCAN single point, 10 runs (light settings): from 6 s (5 atoms, 675 k-points) to 14 s (10 atoms, 392 k-points, spin-polarised) on 4 vCPUs (AMD EPYC), summing to 1.8 min.", "r²SCAN single point, 6 runs (spin-polarised): from 8 s (10 atoms, 350 k-points, light settings) to 18 s (20 atoms, 216 k-points, light settings) on 16 vCPUs (AMD EPYC), summing to 72 s.", "r²SCAN single point, 3 runs (spin-polarised): from 6 s (5 atoms, 1,350 k-points) to 30 s (10 atoms, 675 k-points) on 4 vCPUs, summing to 53 s.", "r²SCAN relaxation (10 atoms, 240 k-points, spin-polarised, 6 steps): 16 s on 16 vCPUs (AMD EPYC).", "r²SCAN single point with band energies (5 atoms, 1,350 k-points, bands at 292 k-points, spin-polarised): 22 s on 4 vCPUs (Intel Xeon 6975P-C).", "Together these used 39 vCPU-minutes."]}}